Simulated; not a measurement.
{"formula": "C18H26N4O10S2", "space_group": "P-1", "property": "refractive index and optical absorption", "method": {"name": "r²SCAN+rVV10 by independent particles, moved to HSE06's gap, without excitons, local fields, phonons or spin–orbit coupling", "program": "dft", "known_error": "In our tests on three crystals of molecules or rare-gas atoms the refractive index was 6 to 9% too high, partly because their relaxed cells are denser than the measured ones."}, "notes": ["Local fields, which are strong in a molecule or a molecular ion, would lower the index most along its bonds, and can halve the birefringence, though they hardly changed a carbonate's.", "The onsets rest on HSE06's gap, which is too narrow in such crystals, and leave out excitons, which lower a real edge and so take back much of that error, or reverse it. In our two tests, that gap lay 0.3 and 0.4 eV above the measured edge of absorption.", "Coordinates of k are in the reciprocal axes of the conventional cell.", "The remaining notes are on the crystal's structure and ground state.", "In a crystal of molecules, the gap in r²SCAN+rVV10 was typically 35 to 45% narrower than by G₀W₀ in our tests."], "values": {"refractive_index_at_long_wavelengths": 1.73, "electronic_permittivity": 2.98, "refractive_index_at_589_nm": 1.77, "refractive_index_at_589_nm_by_polarisation": {"at 21° from a": 1.65, "at 39° from c": 1.79, "at 53° from c": 1.86}, "birefringence_at_long_wavelengths": 0.178, "birefringence_at_589_nm": 0.21, "abbe_number": 23, "onset_of_direct_absorption_at_1_per_μm_eV": 4.05, "onset_above_band_gap_eV": 0.07, "onset_of_direct_absorption_at_10_per_μm_eV": 4.13, "direct_absorption_at_589_nm_per_μm": 0, "efficiency_of_an_ideal_solar_cell_0.5_μm_thick_by_direct_absorption_percent": 0.0}, "structure": {"cell": {"a": 6.974, "b": 8.607, "c": 9.415, "alpha": 80.2, "beta": 88.1, "gamma": 71.31}, "sites": [["C", "2i", 0.0663, 0.3346, 0.4815], ["C", "2i", 0.1212, 0.6595, 1.0037], ["C", "2i", 0.1336, 0.5685, 0.5546], ["C", "2i", 0.1491, 0.5559, 0.1343], ["C", "2i", 0.1988, 0.4026, 0.5352], ["C", "2i", 0.2205, 0.5999, 0.8813], ["C", "2i", 0.2733, 0.6438, 0.6169], ["C", "2i", 0.2758, 0.3894, 0.1475], ["C", "2i", 0.3689, 0.3351, 0.0273], ["H", "2i", 0.0233, 0.7875, 0.9902], ["H", "2i", 0.0724, 0.6026, 0.2279], ["H", "2i", 0.1188, 0.2049, 0.4677], ["H", "2i", 0.0956, 0.8135, 0.7451], ["H", "2i", 0.1257, 0.0784, 0.7573], ["H", "2i", 0.2513, 0.044, 0.9009], ["H", "2i", 0.28, 0.7543, 0.5433], ["H", "2i", 0.2988, 0.3045, 0.2487], ["H", "2i", 0.3533, 0.3259, 0.5642], ["H", "2i", 0.4233, 0.389, 0.8149], ["H", "2i", 0.4274, 0.5568, 0.6308], ["H", "2i", 0.4682, 0.21, 0.0247], ["H", "2i", 0.4467, 0.0344, 0.7244], ["O", "2i", 0.0817, 0.972, 0.3063], ["O", "2i", 0.2446, 0.0923, 0.799], ["O", "2i", 0.2793, 0.9745, 0.0879], ["O", "2i", 0.3753, 0.7343, 0.2794], ["O", "2i", 0.4111, -0.0028, 0.3179], ["N", "2i", 0.2018, 0.6986, 0.7532], ["N", "2i", 0.3406, 0.4389, 0.8985], ["S", "2i", 0.2813, 0.9143, 0.2426]], "relaxed_in": "r²SCAN+rVV10", "starting_structure": "a measured one from the Crystallography Open Database"}, "ground_state": {"method": "r²SCAN+rVV10", "program": "dft", "energy_above_hull_meV_per_atom": 157, "magnetic_order": "none"}, "notes_on_the_results": {"notes": ["Every transition is moved up by 0.80 eV, which makes the least direct gap 4.05 eV, as in HSE06. The band gap in HSE06 is 3.98 eV, and without phonons nothing is absorbed between the two.", "The transition across r²SCAN+rVV10's least direct gap, at a point near k = (0, 0.45, −0.29), is weak: its Kane energy 2|p|²/m is 0.04 eV, as a mean over polarisations. The first transition at that point whose mean Kane energy is 1 eV or more lies 1.22 eV higher. But absorption is strong just above that gap, so the transition across the least direct gap doesn't describe the edge.", "Some polarisation reaches 1 per μm at 4.05 eV, and each has done so by 4.50 eV. But they don't all reach it at once until 5.11 eV.", "Up to 11 eV, the mean ε₂, smoothed by 0.1 eV, has 5 peaks, of which the lowest in energy and the most prominent are 1.5 at 4.4 eV, 2.9 at 5.3 eV, 3.0 at 5.9 eV and 1.3 at 7.4 eV.", "The remaining notes are on the crystal's structure and ground state.", "Its volume ends 8% smaller than in the measured structure from which it began. The calculation leaves out thermal and zero-point expansion."]}, "run_times": {"this_property": ["HSE06 single point with band energies (60 atoms, 12 k-points, bands at 7 k-points): 39 s on 16 vCPUs (Intel Xeon).", "r²SCAN+rVV10 single point with independent-particle optics (60 atoms, 36 k-points, 230 bands, k·p interpolation between the k-points): 37 s on 16 vCPUs (AMD EPYC).", "r²SCAN+rVV10 single point with independent-particle optics (60 atoms, 36 k-points, 1 k-point for the optics, 82 empty bands): 28 s on 16 vCPUs (AMD EPYC).", "Together these used 28 vCPU-minutes."]}}